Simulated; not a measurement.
{"formula": "PtAlSi", "space_group": "F-43m", "property": "Bader charges", "method": {"name": "r²SCAN, with Bader's analysis of the density", "program": "our DFT code", "known_error": "In our tests on over 100 crystals, our DFT code's and VASP's mean charges of an element differed by 0.01 e in the median, and by about 0.3 e at most, in perchlorates, where our DFT code's match a calculation with all the electrons."}, "notes": ["A Bader charge is not an oxidation state: in a salt it's usually smaller, and in an alloy it also counts how the atoms share the space.", "Our own script averages the atoms' charges, and gives any maximum of the density on a bond between two like atoms of a non-metal or metalloid to those atoms.", "Electrons between the atoms, as in an electride, count as an atom's unless the density has a maximum there.", "The values leave out spin–orbit coupling."], "structure": {"cell": {"a": 5.799}, "sites": [["Pt", "4a", 0, 0, 0], ["Al", "4c", 0.25, 0.25, 0.25], ["Si", "4d", 0.75, 0.75, 0.75]], "relaxed_in": "r²SCAN", "starting_structure": "a calculated one from the Alexandria database"}, "values": {"mean_charges_e": {"Pt": -2.83, "Al": 2.19, "Si": 0.65}, "mean_basin_volumes_Å3": {"Pt": 29.0, "Al": 5.5, "Si": 14.3}}, "ground_state": {"method": "r²SCAN", "program": "our DFT code", "energy_above_hull_meV_per_atom": 0, "magnetic_order": "none"}, "run_times": {"this_property": ["Our DFT code, r²SCAN single point with Bader charges (3 atoms, 16×16×16 k-mesh): 8 s on 4 vCPUs (AMD EPYC)."]}}